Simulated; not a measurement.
{"formula": "P2O5", "space_group": "Fdd2", "property": "infrared spectrum", "method": {"name": "r²SCAN, from the harmonic vibrations at Γ and the Born charges", "program": "dft", "known_error": "In our tests of r²SCAN on 200 measured infrared and Raman lines of 41 crystals, half of the frequencies were within 1.6% and nine in ten within 7%, soft ones worst, but no intensity was compared with a measurement."}, "notes": ["By symmetry, the optical modes are 10A2, seen in Raman spectra alone; and 9A1 + 10B1 + 10B2, seen in both Raman and infrared spectra.", "Only a few kinds of bond are examined in naming a mode's motion, so it may also stretch others.", "The lines are at their harmonic, transverse frequencies. Stability away from Γ wasn't calculated. Intensities are areas, averaged over directions and for a mole of the formula as it's written. A relative one has the largest as 100, and is null where symmetry forbids the line. Brackets give the direction of the field that is absorbed. Only the main shares of the kinetic energy are given.", "The remaining notes are on the crystal's structure and ground state.", "A real form can lie above another if it is made at high pressure or temperature. DFT can also misrank two forms, as r²SCAN puts rutile above anatase, and hcp Co above bcc.", "The gap in r²SCAN is typically 20 to 30% too narrow, by our tests."], "caution": "Some of these results are doubtful; see the notes after them.", "structure": {"cell": {"a": 8.137, "b": 16.367, "c": 5.32}, "sites": [["P", "16b", 0.0802, 0.0753, 0], ["O", "8a", 0, 0, 0.1431], ["O", "16b", 0.0709, 0.3637, 0.4746], ["O", "16b", 0.0842, 0.3062, 0.0188]], "relaxed_in": "r²SCAN", "starting_structure": "a measured one from the Crystallography Open Database"}, "values": {"infrared_active_lines": 29, "strongest_line_cm-1": 904, "its_intensity_km_per_mol": 1279, "total_intensity_km_per_mol": 5316, "highest_polar_longitudinal_frequency_cm-1": 1410, "lines": [{"frequency_cm-1": 86, "symmetry": "B1 (∥ a)", "relative_intensity": 0, "raman_active": true, "kinetic_energy": "O 66%, P 34%"}, {"frequency_cm-1": 129, "symmetry": "A1 (∥ c)", "relative_intensity": 0, "raman_active": true, "kinetic_energy": "O 68%, P 32%"}, {"frequency_cm-1": 131, "symmetry": "B1 (∥ a)", "relative_intensity": 0, "raman_active": true, "kinetic_energy": "O 97%"}, {"frequency_cm-1": 136, "symmetry": "B2 (∥ b)", "relative_intensity": 0, "raman_active": true, "kinetic_energy": "O 93%"}, {"frequency_cm-1": 145, "symmetry": "A2", "relative_intensity": null, "raman_active": true, "kinetic_energy": "O 91%"}, {"frequency_cm-1": 152, "symmetry": "A2", "relative_intensity": null, "raman_active": true, "kinetic_energy": "O 81%, P 19%"}, {"frequency_cm-1": 158, "symmetry": "A1 (∥ c)", "relative_intensity": 0, "raman_active": true, "kinetic_energy": "O 90%"}, {"frequency_cm-1": 208, "symmetry": "B2 (∥ b)", "relative_intensity": 2, "raman_active": true, "kinetic_energy": "O 88%"}, {"frequency_cm-1": 232, "symmetry": "A1 (∥ c)", "relative_intensity": 0, "raman_active": true, "kinetic_energy": "O 97%"}, {"frequency_cm-1": 239, "symmetry": "B1 (∥ a)", "relative_intensity": 0, "raman_active": true, "kinetic_energy": "O 85%"}, {"frequency_cm-1": 286, "symmetry": "A2", "relative_intensity": null, "raman_active": true, "kinetic_energy": "O 55%, P 45%"}, {"frequency_cm-1": 318, "symmetry": "B1 (∥ a)", "relative_intensity": 7, "raman_active": true, "kinetic_energy": "O 81%, P 19%"}, {"frequency_cm-1": 345, "symmetry": "B2 (∥ b)", "relative_intensity": 7, "raman_active": true, "kinetic_energy": "O 60%, P 40%"}, {"frequency_cm-1": 356, "symmetry": "A2", "relative_intensity": null, "raman_active": true, "kinetic_energy": "O 90%"}, {"frequency_cm-1": 399, "symmetry": "A1 (∥ c)", "relative_intensity": 8, "raman_active": true, "kinetic_energy": "O 58%, P 42%"}, {"frequency_cm-1": 439, "symmetry": "B2 (∥ b)", "relative_intensity": 22, "raman_active": true, "kinetic_energy": "O 70%, P 30%"}, {"frequency_cm-1": 445, "symmetry": "B2 (∥ b)", "relative_intensity": 5, "raman_active": true, "kinetic_energy": "O 87%"}, {"frequency_cm-1": 457, "symmetry": "B1 (∥ a)", "relative_intensity": 31, "raman_active": true, "kinetic_energy": "O 68%, P 32%"}, {"frequency_cm-1": 479, "symmetry": "A2", "relative_intensity": null, "raman_active": true, "kinetic_energy": "O 91%"}, {"frequency_cm-1": 497, "symmetry": "B2 (∥ b)", "relative_intensity": 7, "raman_active": true, "kinetic_energy": "O 86%"}, {"frequency_cm-1": 520, "symmetry": "A1 (∥ c)", "relative_intensity": 0, "raman_active": true, "kinetic_energy": "O 85%"}, {"frequency_cm-1": 528, "symmetry": "B1 (∥ a)", "relative_intensity": 0, "raman_active": true, "kinetic_energy": "O 53%, P 47%"}, {"frequency_cm-1": 581, "symmetry": "A2", "relative_intensity": null, "raman_active": true, "kinetic_energy": "O 77%, P 23%"}, {"frequency_cm-1": 669, "symmetry": "B1 (∥ a)", "relative_intensity": 6, "raman_active": true, "kinetic_energy": "O 71%, P 29%"}, {"frequency_cm-1": 693, "symmetry": "A1 (∥ c)", "relative_intensity": 11, "raman_active": true, "kinetic_energy": "O 76%, P 24%"}, {"frequency_cm-1": 760, "symmetry": "A2", "relative_intensity": null, "raman_active": true, "kinetic_energy": "P 58%, O 42%", "motion": "stretches P–O"}, {"frequency_cm-1": 793, "symmetry": "B2 (∥ b)", "relative_intensity": 14, "raman_active": true, "kinetic_energy": "P 79%, O 21%", "motion": "stretches P–O"}, {"frequency_cm-1": 815, "symmetry": "A2", "relative_intensity": null, "raman_active": true, "kinetic_energy": "P 71%, O 29%", "motion": "stretches P–O"}, {"frequency_cm-1": 817, "symmetry": "A1 (∥ c)", "relative_intensity": 8, "raman_active": true, "kinetic_energy": "P 73%, O 27%", "motion": "stretches P–O"}, {"frequency_cm-1": 904, "symmetry": "B2 (∥ b)", "relative_intensity": 100, "raman_active": true, "kinetic_energy": "O 79%, P 21%", "motion": "stretches P–O"}, {"frequency_cm-1": 943, "symmetry": "B1 (∥ a)", "relative_intensity": 90, "raman_active": true, "kinetic_energy": "O 84%, P 16%", "motion": "stretches P–O"}, {"frequency_cm-1": 946, "symmetry": "A1 (∥ c)", "relative_intensity": 32, "raman_active": true, "kinetic_energy": "O 82%, P 18%", "motion": "stretches P–O"}, {"frequency_cm-1": 1071, "symmetry": "B1 (∥ a)", "relative_intensity": 8, "raman_active": true, "kinetic_energy": "O 77%, P 23%", "motion": "stretches P–O"}, {"frequency_cm-1": 1117, "symmetry": "B2 (∥ b)", "relative_intensity": 3, "raman_active": true, "kinetic_energy": "O 100%", "motion": "stretches P–O"}, {"frequency_cm-1": 1164, "symmetry": "A2", "relative_intensity": null, "raman_active": true, "kinetic_energy": "O 84%, P 16%", "motion": "stretches P–O"}, {"frequency_cm-1": 1340, "symmetry": "B2 (∥ b)", "relative_intensity": 6, "raman_active": true, "kinetic_energy": "O 60%, P 40%", "motion": "stretches P–O"}, {"frequency_cm-1": 1348, "symmetry": "B1 (∥ a)", "relative_intensity": 11, "raman_active": true, "kinetic_energy": "O 61%, P 39%", "motion": "stretches P–O"}, {"frequency_cm-1": 1352, "symmetry": "A2", "relative_intensity": null, "raman_active": true, "kinetic_energy": "O 59%, P 41%", "motion": "stretches P–O"}, {"frequency_cm-1": 1362, "symmetry": "A1 (∥ c)", "relative_intensity": 37, "raman_active": true, "kinetic_energy": "O 60%, P 40%", "motion": "stretches P–O"}]}, "ground_state": {"method": "r²SCAN", "program": "dft", "energy_above_hull_meV_per_atom": 7, "magnetic_order": "none"}, "notes_on_the_results": {"notes": ["The second strongest line, at 943 cm⁻¹, is 90% as strong as the strongest, so a small error could make them change places.", "The Born charges, as means over directions and each element's atoms, are 3.65 for P and −1.46 for O. A line's dipole needn't follow from the mean Born charges, since their principal values run from 2.73 to 4.26 for P and from −3.41 to −0.85 for O.", "The remaining notes are on the crystal's structure and ground state.", "The crystal lies 7 meV per atom above another structure of this formula, a measured one (COD 2003536) in space group Pnma, whose strongest bonds, judged by their lengths, form layers."]}, "run_times": {"this_property": ["r²SCAN DFPT Γ-point phonons, permittivity and Born charges with their ground state (14 atoms, 48 k-points, further k-points of its own for the field's response): 18 s on 16 vCPUs (AMD EPYC)."]}}